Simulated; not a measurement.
{"formula": "CrSnF5", "space_group": "Immm", "property": "effective masses", "method": {"name": "r²SCAN+U without spin–orbit coupling or phonons, as the bare bands' conductivity masses, averaged over each edge's carriers at 300 K", "program": "The DFT code and BoltzTraP2 26.3.1", "known_error": "We have no test on magnets, whose masses depend strongly on the functional and the U."}, "notes": ["A carrier's mass is the harmonic mean over directions.", "The distance to the next band is the least at one k-point, among the states within 0.1 eV of the edge.", "The moments are held in their order, which a real crystal may have lost at 300 K. Another order, even of nearly the same energy, can halve or double a heavy mass.", "These masses can depend strongly on the U, and with the same U two codes differed by a quarter in one of our tests. Real carriers in such a crystal may hop as small polarons, which are left out.", "The remaining notes are on the crystal's structure and ground state.", "In our tests on five chlorides and bromides, the gap in r²SCAN with a U was up to 1.5 eV too narrow. We have tested no fluoride, whose gap may be several eV too narrow.", "r²SCAN+U can choose the wrong magnetic order, or give one to a crystal that really has none."], "structure": {"cell": {"a": 3.887, "b": 6.832, "c": 8.357}, "sites": [["Cr", "2a", 0, 0, 0], ["Sn", "2c", 0.5, 0.5, 0], ["F", "2b", 0, 0.5, 0.5], ["F", "4g", 0, 0.2818, 0], ["F", "4i", 0, 0, 0.2263]], "relaxed_in": "r²SCAN+U (U = 1 eV on Cr)", "starting_structure": "a calculated one from the Alexandria database"}, "values": {"electron_mass_mₑ": 1.6, "electron_masses_by_direction_mₑ": {"along a": 0.59, "along b": 6.2, "along c": 27}, "electron_density_of_states_mass_mₑ": 4.8, "effective_density_of_conduction_states_at_300_K_per_cm3": 2.6e+20, "distance_to_the_next_conduction_band_of_its_spin_eV": 0.4, "hole_mass_mₑ": 1.3, "hole_masses_by_direction_mₑ": {"along c": 0.74, "along a": 1.2, "along b": 6.4}, "hole_density_of_states_mass_mₑ": 2.7, "effective_density_of_valence_states_at_300_K_per_cm3": 1.1e+20, "distance_to_the_next_valence_band_of_its_spin_eV": 0.72}, "ground_state": {"method": "r²SCAN+U", "program": "dft", "energy_above_hull_meV_per_atom": 75, "magnetic_order": "antiferromagnetic"}, "notes_on_the_results": {"notes": ["The magnetic cell is twice as large as the crystal's primitive cell. That folds the bands, so the next band can be the same one, brought from another wavevector."]}, "run_times": {"this_property": ["r²SCAN+U single point with band energies, 6 runs (14 atoms, 180 k-points, spin-polarised): from 9 s (bands at 1 k-point) to 39 s (bands at 320 k-points) on 16 vCPUs (AMD EPYC), summing to 2.4 min.", "BoltzTraP2, band interpolation and Boltzmann transport (14 atoms, 6 bands, 588 irreducible k-points): 9 s on 4 vCPUs (AMD EPYC).", "Together these used 38 vCPU-minutes."]}}